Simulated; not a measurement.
{"formula": "C18H11N3O2", "space_group": "P1", "property": "Bader charges", "method": {"name": "r²SCAN+rVV10, with Bader's analysis of the density", "program": "our DFT code", "known_error": "In our tests on over 100 crystals, our DFT code's and VASP's mean charges of an element differed by 0.01 e in the median, and by about 0.3 e at most, in perchlorates, where our DFT code's match a calculation with all the electrons."}, "notes": ["Sites are numbered by element in the order of the structure's list, and are given only where an element's atoms differ by 0.05 e or more.", "A Bader charge is not an oxidation state: in a salt it's usually smaller, and in an alloy it also counts how the atoms share the space.", "Our own script averages the atoms' charges, and gives any maximum of the density on a bond between two like atoms of a non-metal or metalloid to those atoms."], "caution": "The crystal's structure or ground state is in some doubt; see the notes after the results.", "values": {"mean_charges_e": {"C": 0.12, "H": 0.09, "O": -0.51, "N": -0.72}, "charges_of_unlike_sites_e": {"C1": 0.24, "C2": 0.01, "C3": -0.04, "C4": 0.03, "C5": -0.08, "C6": -0.04, "C7": -0.02, "C8": -0.02, "C9": -0.01, "C10": 0.98, "C11": 0.24, "C12": 0.22, "C13": 0.02, "C14": -0.02, "C15": -0.05, "C16": -0.04, "C17": 1.0, "C18": 0.03, "C19": -0.08, "C20": -0.01, "C21": 0.01, "C22": -0.03, "C23": 0.99, "C24": -0.05, "C25": -0.01, "C26": 0.23, "C27": -0.01, "C28": -0.06, "C29": -0.01, "C30": -0.01, "C31": -0.02, "C32": 0.0, "C33": 0.99, "C34": 0.0, "C35": 0.02, "C36": -0.04, "H1": 0.06, "H2": 0.08, "H3": 0.12, "H4": 0.08, "H5": 0.11, "H6": 0.08, "H7": 0.11, "H8": 0.07, "H9": 0.11, "H10": 0.07, "H11": 0.11, "H12": 0.07, "H13": 0.08, "H14": 0.11, "H15": 0.06, "H16": 0.07, "H17": 0.09, "H18": 0.12, "H19": 0.1, "H20": 0.11, "H21": 0.06, "H22": 0.12, "N1": -1.26, "N2": -1.24, "N3": 0.33, "N4": 0.34, "N5": -1.26, "N6": -1.26}, "mean_basin_volumes_Å3": {"C": 10.3, "H": 6.2, "O": 17.1, "N": 16.7}}, "structure": {"cell": {"a": 6.067, "b": 8.456, "c": 14.005, "alpha": 85.55, "beta": 83.75, "gamma": 75.73}, "sites": [["C", "1a", 0, 0, 0], ["C", "1a", 0.0015, 0.7629, 0.8147], ["C", "1a", 0.0182, 0.511, 0.6167], ["C", "1a", 0.0345, 0.3615, 0.2378], ["C", "1a", 0.0556, 0.5099, 0.2845], ["C", "1a", 0.0915, 0.5974, 0.5383], ["C", "1a", 0.1241, 0.946, 0.6521], ["C", "1a", 0.161, 0.3978, 0.6781], ["C", "1a", 0.1742, 0.3374, 0.0717], ["C", "1a", 0.2023, 0.0619, 0.2537], ["C", "1a", 0.2247, 0.7308, 0.7717], ["C", "1a", 0.2588, 0.2195, 0.2264], ["C", "1a", 0.2886, 0.8217, 0.6913], ["C", "1a", 0.3243, 0.5949, 0.5044], ["C", "1a", 0.3403, 0.2313, 0.1179], ["C", "1a", 0.375, 0.3091, 0.6503], ["C", "1a", 0.4353, 0.233, 0.2863], ["C", "1a", 0.4717, 0.3022, 0.5465], ["C", "1a", 0.5062, 0.4673, 0.5117], ["C", "1a", 0.5315, 0.2007, 0.7088], ["C", "1a", 0.5628, 0.1458, 0.0772], ["C", "1a", 0.6127, 0.601, 0.1797], ["C", "1a", 0.6489, 0.0142, 0.5075], ["C", "1a", 0.6519, 0.652, 0.2653], ["C", "1a", 0.6539, 0.2058, 0.9887], ["C", "1a", 0.6929, 0.157, 0.5485], ["C", "1a", 0.696, 0.0082, 0.1242], ["C", "1a", 0.7184, 0.114, 0.6572], ["C", "1a", 0.7835, 0.5145, 0.112], ["C", "1a", 0.8403, 0.8902, 0.777], ["C", "1a", 0.8708, 0.6345, 0.3001], ["C", "1a", 0.8716, 0.1354, 0.9509], ["C", "1a", 0.8928, 0.1949, 0.4927], ["C", "1a", 0.8977, 0.9838, 0.6947], ["C", "1a", 0.9126, 0.9329, 0.0851], ["C", "1a", 0.9848, 0.4131, 0.1353], ["H", "1a", 0.094, 0.3827, 0.7526], ["H", "1a", 0.1739, 0.0147, 0.5885], ["H", "1a", 0.1837, 0.3623, -0.0053], ["H", "1a", 0.2184, 0.5153, 0.3078], ["H", "1a", 0.3534, 0.2704, 0.5021], ["H", "1a", 0.3556, 0.7084, 0.4707], ["H", "1a", 0.463, 0.7928, 0.6589], ["H", "1a", 0.4423, 0.6462, 0.1564], ["H", "1a", 0.5014, 0.1881, 0.7864], ["H", "1a", 0.508, 0.7315, 0.3044], ["H", "1a", 0.5553, 0.3125, 0.9516], ["H", "1a", 0.6311, 0.9573, 0.1916], ["H", "1a", 0.677, 0.4826, 0.489], ["H", "1a", 0.6662, 0.9149, 0.81], ["H", "1a", 0.7507, 0.5321, 0.0367], ["H", "1a", 0.8373, 0.5434, 0.6406], ["H", "1a", 0.8878, 0.7336, 0.3413], ["H", "1a", 0.8972, 0.3139, 0.2771], ["H", "1a", 0.9446, 0.1835, 0.8844], ["H", "1a", 0.9562, 0.6883, 0.8764], ["H", "1a", 0.9616, 0.6907, 0.5051], ["H", "1a", 1.0143, 0.8267, 0.1214], ["O", "1a", 0.317, 0.0099, 0.8961], ["O", "1a", 0.3229, 0.5007, 0.8711], ["O", "1a", 0.3342, 0.7974, 0.9947], ["O", "1a", 0.5953, 0.5815, 0.7835], ["N", "1a", 0.0503, 0.2223, 0.4472], ["N", "1a", 0.1558, 0.9387, 0.2748], ["N", "1a", 0.2321, 0.9309, 0.9615], ["N", "1a", 0.3926, 0.5961, 0.8113], ["N", "1a", 0.5777, 0.2415, 0.3323], ["N", "1a", 0.6066, 0.9011, 0.4798]], "relaxed_in": "r²SCAN+rVV10", "starting_structure": "a measured one from the Crystallography Open Database"}, "ground_state": {"method": "r²SCAN+rVV10", "program": "our DFT code", "energy_above_hull_meV_per_atom": 413, "magnetic_order": "none"}, "notes_on_the_results": {"notes": ["The basins leave out 2% of the cell, where the density is under 0.001 electrons per bohr³.", "The remaining notes are on the crystal's structure and ground state.", "In our tests on crystals of molecules, so narrow a gap in r²SCAN+rVV10 was typically 25 to 40% narrower than HSE06's, which may itself be too narrow."]}, "run_times": {"this_property": ["Our DFT code, r²SCAN+rVV10 single point with Bader charges (68 atoms, 72 k-points): 95 s on 16 vCPUs (Intel Xeon)."]}}